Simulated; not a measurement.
{"subject": "Diffusion of one Rh adatom on Rh(111) with Bi in a quarter of its top layer", "series": ["Rh adatoms on Rh(111), with a solute in a quarter of its top layer, in which the solute changes"], "substrate": "The cell has Bi₄Rh₆₀ and one adatom, in 10.69 × 10.69 Å at 60°, and is 22.1 Å high. It was cut from the fcc crystal (a = 3.780 Å in PBEsol), with close-packed rows along x, and its lowest 32 atoms are held. The added element's arrangement is a chosen model, p(2×2), and wasn't compared with others, such as mixed, clustered or misfitted ones. The clean slab was relaxed in each semilocal method, also from one random shake, which found nothing lower by over 0.02 eV. No other reconstruction was tried, whatever the real face does.", "method": {"PBEsol": "Plane-wave PAW in the DFT code, with a cutoff of 420 eV (the middle of a smooth one), 3 × 3 k-points centred on Γ, Gaussian smearing of 0.15 eV extrapolated to zero, and a dipole correction. Sites and saddles were run without spin, unless a test of each found a lower magnetic state. Each site and saddle is converged to 0.03 eV/Å on DFT's own forces, and each saddle's DFT curvature along its path is negative or nearly zero, unless a doubt says otherwise. Forces had an SCF tolerance of 1e-6 eV an atom, which is looser than the default. Each energy had the default, and the program's search for lower electronic states. In a magnetic slab that search keeps the order of the slab's moments.", "r²SCAN+rVV10": "Converged in the same way at its own lattice constant (+0.2%), with a cutoff of 450 eV. Its points began at PBEsol's, and it had no search of its own for other sites or paths.", "RPBE": "Converged in the same way at its own lattice constant (+1.9%), with a cutoff of 420 eV. Its points began at PBEsol's, and it had no search of its own for other sites or paths.", "search": "The learned potential PET-MAD-S v1.6.0 and then PET-OMAD-S v1.0.0, corrected to this case's 33 PBEsol points, proposed the structures. From 9 unlike places it found 2 sites and traced 1 path between sites, and 6 exchanges with one surface atom, of which DFT followed the lowest if it came within about 0.6 eV of the hops. Every energy here is DFT's, but which sites a saddle joins, and the stability of each point in other directions, rest on that corrected potential.", "left_out": "The energies have no zero-point or thermal part, and no spin–orbit coupling. The cell is neutral, and the surface has no defects but those named."}, "known_errors": ["No measurement on a strained, capped, alloyed or partly covered metal was compared. Against 87 measured barriers on flat faces, mostly of metals, r²SCAN+rVV10's median error is 26% (0.08 eV), more often too high than too low, which misses our mark of 20%. Between cases that share an adatom or a substrate and differ by over 0.1 eV, it has the right order in 169 of 186 pairs, with a mean error of 47% of the mean difference. The measurements have errors too, and those of different laboratories sometimes differ severalfold. On the 67 that all three have, the median errors are 25% in r²SCAN+rVV10, 26% in PBEsol and 19% in RPBE.", "Against 26 measured adsorption energies of metal atoms, nearly all on metals, r²SCAN+rVV10's median error is 26% (0.53 eV; always guessing the measured median gives 15%), and it binds too strongly in 21. That misses our mark of 10%.", "A harder search from other starts, begun on another potential, was made for 24 random cases of this sort. It changed none of 31 barriers by over 0.03 eV, and 2 more had a value in only one of the searches. Rearranged structures are only met by chance, and it met one over 0.1 eV below the usual search's lowest in 1 of those cases. In one its lowest site was 1.6 eV (20%) higher.", "In 15 random cases on flat metals, two more layers with a finer k-mesh and more vacuum changed barriers by a mean of 0.01 eV (2% of their mean size) and at most 0.03 eV, and adsorption energies by a mean of 0.04 eV (1% or less of their mean size) and at most 0.14 eV. In 1 case the larger cell gave no barrier. In one more the two cells' lowest sites were unlike structures, 2.8 eV apart.", "In 11 random cases on flat metals, a wider cell changed barriers by a mean of 0.01 eV (3% of their mean size) and at most 0.07 eV, and adsorption energies by a mean of 0.04 eV (1% of their mean size) and at most 0.11 eV. In one more the two cells' lowest sites were unlike structures, 1.1 eV apart."], "meanings": "An adsorption energy is from the clean slab and the free atom, and is negative where the atom binds. A barrier for hopping is the highest saddle on the lowest route that was found from the adatom's lowest site to a copy of it, less that site's energy. A structure counts as rearranged, and not as a site, if an atom of the slab has left its place, or if the adatom lies over 2 Å below where it would touch the slab from above (by covalent radii). In an exchange the adatom takes a surface atom's place, and that atom becomes the adatom. Its barrier also counts from the lowest site.", "doubts": ["Some of these results are doubtful; see the notes after them."], "energies_eV": {"barrier for hopping, in the easiest direction": {"PBEsol": 0.596, "r²SCAN+rVV10": 0.562, "RPBE": 0.529}, "barrier for exchange with a surface atom": {"PBEsol": 0.737, "r²SCAN+rVV10": 0.604, "RPBE": 0.575}, "adsorption energy": {"PBEsol": -4.738, "r²SCAN+rVV10": -3.943, "RPBE": -3.456}, "energy after an exchange, from the adatom's lowest site": {"PBEsol": -1.599}}, "agreement_between_methods": ["The barrier for hopping spans 0.067 eV among these 3 methods, or 12% of their mean size.", "The adsorption energy spans 1.282 eV among these 3 methods, or 32% of their mean size.", "Of the easiest hop and exchange, the easiest hop is lower in PBEsol, r²SCAN+rVV10 and RPBE.", "They agree on the sign of each energy that more than one of them gives."], "rates_per_second": {"about": "At 25, 100, 250 and 400 °C, for crossing one copy of that saddle from the site that its barrier counts from, by transition-state theory with no tunnelling or recrossing. Every method takes PBEsol's prefactors, which treat the adatom alone, on a held slab, as a quantum harmonic oscillator. The prefactors haven't been checked against measurements, and an error of 0.1 eV in a barrier changes a rate 49-fold at 25 °C and 5.6-fold at 400 °C.", "hopping, in the easiest direction": {"prefactor": "8.8e11, 8.9e11, 8.9e11, 8.9e11 (from vibrations of 1.6, 1.9 and 5.6 THz at the site, and 3.4 and 5.6 THz across the saddle)", "PBEsol": "7.4e1, 7.9e3, 1.6e6, 3.1e7", "r²SCAN+rVV10": "2.8e2, 2.3e4, 3.4e6, 5.5e7", "RPBE": "1.0e3, 6.4e4, 7.1e6, 9.7e7", "fastest_over_slowest": "14, 8, 4.4, 3.2"}, "exchange with a surface atom": {"prefactor": "8.8e11, 8.9e11, 8.9e11, 8.9e11 (assumed to be that for hopping in the easiest direction, so these rates may be tenfold off or more)", "PBEsol": "3.1e-1, 9.9e1, 7.1e4, 2.7e6", "r²SCAN+rVV10": "5.5e1, 6.2e3, 1.3e6, 2.7e7", "RPBE": "1.7e2, 1.5e4, 2.6e6, 4.4e7", "fastest_over_slowest": "5.5e2, 1.5e2, 36, 16"}}, "routes_in_PBEsol": {"barrier for hopping, in the easiest direction": "Routes of this height span the whole plane. On the corrected potential one of them has 2 moves, of 2.9 and 3.0 Å, and advances by (2.7, -4.6) Å.", "barrier for exchange with a surface atom": "On the corrected potential the Bi atom that is pushed out ends 5.1 Å from where the adatom was."}, "sites_and_saddles_in_PBEsol": {"lowest site": {"place": "an fcc hollow (above no atom of the second layer)", "nearest_neighbours_A": "2 Rh at 2.51, 1 Rh at 2.57", "height_over_the_clean_slab's_outermost_atom_A": 1.24, "most_displaced_atom_of_the_slab": "Bi, by 0.25 Å", "adatom's_Bader_charge_e": -0.15, "adatom's_Hirshfeld_moment_muB": 0.0, "change_in_the_work_function_eV": -0.16, "atoms_around_the_adatom_A": "Rh 0.00 0.00 0.00; Rh 1.27 -0.83 -2.00; Rh -0.08 1.52 -2.00; Rh -1.42 -0.82 -1.98; Bi 2.55 1.47 -1.00; Bi -0.09 -3.12 -1.08; Bi -2.75 1.49 -1.08"}, "saddle of the hop": {"energy_over_the_lowest_site_eV": 0.596, "place": "0.6 Å from the site atop an atom", "nearest_neighbours_A": "1 Rh at 2.34, 1 Bi at 2.58", "height_over_the_clean_slab's_outermost_atom_A": 1.32, "most_displaced_atom_of_the_slab": "Bi, by 0.39 Å", "adatom's_Bader_charge_e": -0.15, "adatom's_Hirshfeld_moment_muB": 0.0, "change_in_the_work_function_eV": -0.13, "adatom's_rough_share_of_the_motion_along_the_path": 0.93, "atoms_around_the_adatom_A": "Rh 0.00 0.00 0.00; Rh -0.35 -0.59 -2.24; Bi 1.17 2.05 -1.05; Rh 2.23 -0.42 -2.01; Rh -1.49 1.77 -2.01; Bi -1.64 -2.81 -1.07; Rh 1.00 -2.81 -2.06; Rh -2.97 -0.55 -2.06"}, "saddle of the exchange": {"energy_over_the_lowest_site_eV": 0.737, "nearest_neighbours_A": "1 Rh at 2.40, 1 Rh at 2.44, 1 Bi at 2.53", "height_over_the_clean_slab's_outermost_atom_A": 0.87, "most_displaced_atom_of_the_slab": "Bi, by 1.67 Å, with its neighbours 1 Rh at 2.53, 2 Rh at 2.63 Å", "adatom's_Bader_charge_e": -0.18, "adatom's_Hirshfeld_moment_muB": 0.0, "change_in_the_work_function_eV": -0.03, "adatom's_rough_share_of_the_motion_along_the_path": 0.5, "atoms_around_the_adatom_A": "Rh 0.00 0.00 0.00; Rh 1.26 1.14 -1.70; Rh -1.49 1.00 -1.66; Bi -0.18 -2.51 0.28; Rh 2.23 -1.26 -1.55; Rh -2.68 -1.31 -1.60; Rh -0.16 3.37 -1.64; Rh -0.17 0.24 -3.79; Rh 1.16 -3.67 -1.66"}, "end of the exchange": {"energy_over_the_lowest_site_eV": -1.599, "nearest_neighbours_A": "2 Rh at 2.60, 4 Rh at 2.64, 2 Rh at 2.68, 1 Rh at 2.69", "height_over_the_clean_slab's_outermost_atom_A": -0.73, "most_displaced_atom_of_the_slab": "Bi, by 3.08 Å, with its neighbours 2 Rh at 2.62, 1 Rh at 2.83 Å", "place": "in the place of the atom that it pushed out", "adatom's_Bader_charge_e": -0.02, "adatom's_Hirshfeld_moment_muB": 0.0, "change_in_the_work_function_eV": -0.01, "atoms_around_the_adatom_A": "Rh 0.00 0.00 0.00; Rh 1.30 2.25 -0.04; Rh 2.60 0.00 -0.04; Rh -1.28 -2.31 -0.02; Rh -2.64 0.05 -0.02; Rh -1.32 2.28 -0.04; Rh 1.32 -2.28 -0.04; Rh 1.33 -0.78 -2.19; Rh -0.01 1.54 -2.19; Rh -1.36 -0.79 -2.19; Bi -2.36 -1.36 2.17; Rh 2.67 1.54 -2.18; Rh 0.00 -3.10 -2.19; Rh -2.69 1.55 -2.19"}, "other site 1": {"energy_over_the_lowest_site_eV": 0.1, "place": "0.2 Å from an hcp hollow (above an atom of the second layer)", "nearest_neighbours_A": "1 Rh at 2.49, 1 Rh at 2.50, 1 Rh at 2.64, 1 Bi at 2.97", "height_over_the_clean_slab's_outermost_atom_A": 1.26, "most_displaced_atom_of_the_slab": "Bi, by 0.29 Å", "adatom's_Bader_charge_e": -0.15, "adatom's_Hirshfeld_moment_muB": 0.0, "change_in_the_work_function_eV": -0.18, "atoms_around_the_adatom_A": "Rh 0.00 0.00 0.00; Rh -0.19 -1.43 -2.03; Rh 1.15 0.88 -2.03; Rh -1.50 0.87 -1.98; Bi 2.43 -1.40 -0.97; Bi -2.88 -1.42 -1.13; Bi -0.21 3.21 -1.13; Rh -0.20 0.12 -4.19"}}, "clean_surface": {"work_function_eV": {"PBEsol": 4.29, "r²SCAN+rVV10": 4.33, "RPBE": 4.04}, "largest_Hirshfeld_moment_of_an_atom_muB": {"PBEsol": 0.0, "r²SCAN+rVV10": 0.43, "RPBE": 0.0}}, "free_atom": {"moment_muB": {"PBEsol": 3.0, "r²SCAN+rVV10": 3.0, "RPBE": 3.0}}, "notes_on_the_results": {"doubts": ["The clean slab is magnetic in r²SCAN+rVV10 (up to 0.43 μB on an atom), but not in PBEsol and RPBE. That magnetism may be an error of the functional, which its values then carry."]}, "run_times": ["r²SCAN+rVV10 relaxation of a bulk metal in the DFT code (1 atoms): 9 s on 8 vCPUs (AMD EPYC).", "r²SCAN+rVV10 relaxation of a clean slab (64 atoms): 1,935 s on 16 vCPUs (AMD EPYC).", "PBEsol relaxation of a bulk metal in the DFT code (1 atoms): 8 s on 8 vCPUs (AMD EPYC).", "PBEsol relaxation of a clean slab, 2 runs (64 atoms): 75 to 198 s each on 16 vCPUs (AMD EPYC).", "search for sites and paths on the learned potential PET-MAD-S v1.6.0 (65 atoms): 387 s on 8 vCPUs (AMD EPYC).", "PBEsol single points that steer the search in the DFT code, 7 runs (65 atoms): 65 to 287 s each on 16 vCPUs (AMD EPYC, Intel Xeon).", "search for sites and paths on the learned potential PET-OMAD-S v1.0.0, corrected to the DFT points so far, 5 runs (65 atoms): 186 to 481 s each on 8 vCPUs (AMD EPYC, Intel Xeon).", "PBEsol points that settle a minimum, and its search for lower states, in the DFT code, 4 runs (65 atoms): 206 to 328 s each on 16 vCPUs (AMD EPYC, Intel Xeon).", "PBEsol points that settle a saddle, and its search for lower states, in the DFT code, 3 runs (65 atoms): 246 to 487 s each on 16 vCPUs (AMD EPYC, Intel Xeon).", "PBEsol single point of a clean slab, with the search for lower states, in the DFT code (64 atoms): 191 s on 16 vCPUs (AMD EPYC).", "PBEsol states of a free atom in the DFT code (1 atoms): 15 s on 8 vCPUs (AMD EPYC).", "PBEsol single points for the adatom's vibrations in the DFT code, 2 runs (65 atoms): 114 to 264 s each on 16 vCPUs (AMD EPYC, Intel Xeon).", "r²SCAN+rVV10 single point of a clean slab, with the search for lower states, in the DFT code (64 atoms): 550 s on 16 vCPUs (AMD EPYC).", "r²SCAN+rVV10 states of a free atom in the DFT code (1 atoms): 35 s on 8 vCPUs (AMD EPYC).", "r²SCAN+rVV10 points that settle a minimum, and its search for lower states, in the DFT code, 2 runs (65 atoms): 854 to 962 s each on 16 vCPUs (AMD EPYC).", "r²SCAN+rVV10 points that settle a saddle, and its search for lower states, in the DFT code, 2 runs (65 atoms): 870 to 1,347 s each on 16 vCPUs (AMD EPYC).", "RPBE relaxation of a bulk metal in the DFT code (1 atoms): 8 s on 8 vCPUs (AMD EPYC).", "RPBE relaxation of a clean slab, 2 runs (64 atoms): 101 to 467 s each on 16 vCPUs (AMD EPYC, Intel Xeon).", "RPBE single point of a clean slab, with the search for lower states, in the DFT code (64 atoms): 217 s on 16 vCPUs (AMD EPYC).", "RPBE states of a free atom in the DFT code (1 atoms): 13 s on 8 vCPUs (AMD EPYC).", "RPBE points that settle a minimum, and its search for lower states, in the DFT code, 2 runs (65 atoms): 240 to 547 s each on 16 vCPUs (AMD EPYC, Intel Xeon).", "RPBE points that settle a saddle, and its search for lower states, in the DFT code, 2 runs (65 atoms): 326 to 536 s each on 16 vCPUs (AMD EPYC)."]}